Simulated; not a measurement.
{"formula": "Pb2GeCl6", "space_group": "P2_1/c", "property": "relaxed structure and formation energy", "method": {"name": "r²SCAN+rVV10", "program": "dft"}, "notes": ["The values with spin–orbit coupling rest on a further run, with no atom moved. All the others leave it out. In our tests on four compounds of Pb, formation energies lay 0.12 eV per atom below measured enthalpies on average without the coupling, and 0.03 below with it.", "The hull is built from a list of measured and predicted phases of these elements, in the same method. Most of those were relaxed by a learned potential and then loosely by DFT, which in a few left the potential's cell as it was.", "Without spin–orbit coupling, which lowers free atoms of Tl, Pb, Bi and Po, the cohesive energy is too high.", "A label such as Cl1 counts that element's sites, in the structure's order.", "The formation energy is relative to fcc Pb, diamond Ge and Cl₂ molecules.", "Our list of phases has no other structure of this formula, so none was compared.", "Without spin–orbit coupling, the gap in r²SCAN+rVV10 of a halide of Tl or Pb is typically about 10% too narrow.", "With spin–orbit coupling a gap in r²SCAN+rVV10 is usually too narrow, so it needn't be nearer the real one than the gap without."], "values": {"formation_energy_eV_per_atom": -1.252, "energy_above_hull_meV_per_atom": 44, "cohesive_energy_eV_per_atom": 3.27, "band_gap_eV": 2.94, "gap_is_direct": false, "least_direct_gap_eV": 3.07, "density_g_per_cm3": 4.97, "volume_Å3_per_atom": 25.98, "magnetic_order": "none", "formation_energy_with_spin_orbit_eV_per_atom": -1.181, "band_gap_with_spin_orbit_eV": 2.4, "least_direct_gap_with_spin_orbit_eV": 2.5, "dimensions_of_bonding": 3, "is_polar": false, "nearest_neighbours_Å": {"Ge–Cl": 2.63, "Pb–Cl": 2.8}, "neighbours": {"Pb": "8 Cl at 2.80 to 3.27 Å", "Ge": "6 Cl (2 at 2.63 and 4 at 2.65 Å) [GeCl₆ octahedron, angles 85 to 95°]", "Cl1": "1 Ge at 2.63 Å and 2 Pb at 2.80 and 2.99 Å", "Cl2": "1 Ge at 2.65 Å and 3 Pb (1 at 2.89, 1 at 3.14 and 1 at 3.27 Å)", "Cl3": "1 Ge at 2.65 Å and 3 Pb (1 at 2.88, 1 at 3.17 and 1 at 3.27 Å)"}, "shortest_distances_of_other_pairs_Å": {"Pb–Ge": 3.85}, "lowest_mixture_of_other_formulas": [{"formula": "PbCl2", "space_group": "Pnma", "share_of_atoms": 0.667, "formation_energy_eV_per_atom": -1.464, "structure_is_from": "the Materials Project"}, {"formula": "GeCl4", "space_group": "P2_1/c", "share_of_atoms": 0.278, "formation_energy_eV_per_atom": -1.155, "structure_is_from": "the Materials Project"}, {"formula": "Ge", "share_of_atoms": 0.056}], "energy_above_that_mixture_meV_per_atom": 44}, "structure": {"cell": {"a": 6.495, "b": 7.675, "c": 11.327, "beta": 124.1}, "sites": [["Pb", "4e", 0.2712, 0.0963, 0.7419], ["Ge", "2a", 0, 0, 0], ["Cl", "4e", 0.1352, 0.0391, 0.2648], ["Cl", "4e", 0.2104, 0.6877, 0.0567], ["Cl", "4e", 0.4037, 0.1704, 0.0621]], "relaxed_in": "r²SCAN+rVV10", "before_relaxation": {"source": "a calculated one from the Alexandria database", "space_group": "P2_1/c", "cell": {"a": 6.923, "b": 7.43, "c": 11.946, "beta": 120.21}, "sites": [["Pb", "4e", 0.319, 0.0831, 0.7809], ["Ge", "2a", 0, 0, 0], ["Cl", "4e", 0.0789, 0.07, 0.2371], ["Cl", "4e", 0.2608, 0.7026, 0.0929], ["Cl", "4e", 0.37, 0.1821, 0.0464]]}}, "notes_on_the_results": {"notes": ["DFT reaches this structure both by itself and after a learned potential has taken the relaxation's first steps. No distortion of lower symmetry was looked for, except any that an order of spins or orbitals brings, so the crystal may be unstable against one.", "Through its 8 Cl, Pb shares a face with 1 Ge, edges with 4 Pb and 2 Ge, and corners with 6 Pb and 1 Ge. Through its 6 Cl, Ge shares faces with 2 Pb, edges with 4 Pb, and corners with 2 Pb.", "No moments survive from a start with parallel spins.", "The band gap is indirect, from a point near k = (0, 0.25, 0) to a point near k = (0.27, 0.21, −0.61). The least direct gap lies at a point near k = (0.27, 0.24, −0.64). Here k is in the reciprocal axes of the conventional cell."], "on_the_method": {"known_error": "On compounds with a large volume per atom in our tests, it missed measured formation enthalpies by 0.06 eV per atom and volumes by 1.7% on average. Its competing phases and elements may have used any of our builds. Put on one zero, their energies agreed within 0.13 meV per atom in nine of ten, but about one magnetic run in fifty ended in another state."}}, "run_times": {"relaxation_and_ground_state": ["The learned potential PET-MAD, first guess at the structure, which DFT may not use (18 atoms): 28 s on 4 vCPUs (Intel Xeon).", "r²SCAN+rVV10 single point, 3 runs (18 atoms): from 8 s (24 k-points, spin-polarised) to 14 s (90 k-points) on 16 vCPUs (Intel Xeon), summing to 36 s.", "r²SCAN+rVV10 single point (18 atoms, 12 k-points): 14 s on 4 vCPUs (Intel Xeon).", "r²SCAN+rVV10 relaxation, 3 runs (18 atoms): from 8 s (12 k-points, 7 steps) to 16 s (24 k-points, 8 steps) on 16 vCPUs (Intel Xeon), summing to 32 s.", "r²SCAN+rVV10 single point with band energies, 3 runs (18 atoms, 24 k-points): from 10 s (bands at 30 k-points) to 19 s (bands at 75 k-points) on 16 vCPUs (Intel Xeon), summing to 40 s.", "r²SCAN+rVV10+SOC single point with band energies, 2 runs (18 atoms, 12 k-points): 20 s (with a search for the band edges over many further k-points) and 25 s (bands at 14 k-points) on 16 vCPUs (Intel Xeon).", "Together these used 44 vCPU-minutes."]}}